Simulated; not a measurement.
{"formula": "AuInSnSe3", "space_group": "Cmcm", "property": "Seebeck coefficient against doping and temperature", "of": {"carriers": "holes"}, "method": {"name": "Boltzmann equation at a constant relaxation time, on HSE06's bands with spin–orbit coupling, as our own script fitted them to its levels and r²SCAN's", "program": "The DFT code and BoltzTraP2 26.3.1", "known_error": "In our tests on 16 doped crystals with gaps under 1 eV in r²SCAN, it missed 66 measured coefficients by 20 μV/K in the median, and nine in ten by under 70. Our checks add no k-points between the lines that a note describes, so a value can occasionally be off by several times what they show, above all where many bands cross near an edge, as in a supercell."}, "notes": ["The undoped values hang on the gap, and the coefficient above all on the assumption that electrons and holes have the same relaxation time. At 300 K they hold only for a perfect crystal, since a real one's defects can outnumber so few carriers.", "Each mass is that of one parabolic band with as many holes and the same conductivity or Seebeck coefficient. Those are of the holes alone, and count the undoped crystal's own among them.", "The values without an axis are for grains of all orientations side by side.", "While one sign of carrier conducts, the coefficient depends on how the relaxation time changes with energy, and not on its length. The second set of values has scattering in proportion to the density of states, which in doped crystals missed measurements by more, nearly always falling short, and sometimes had the wrong sign.", "The highest power factor is sought among the dopings of 10¹⁷ to 10²¹ per cm³ that give the coefficient the carriers' own sign, and leave the Fermi level within 0.5 eV of the gap.", "Doping only moves the Fermi level in the static crystal's bands, which is crude at 10²¹ per cm³. Phonon drag and polarons are left out, and whether the crystal can be so doped or so heated isn't calculated."], "caution": "The crystal's structure or ground state is in some doubt; see the notes after the results.", "structure": {"cell": {"a": 3.977, "b": 14.093, "c": 10.732}, "sites": [["Au", "4c", 0, 0.339, 0.25], ["In", "4a", 0, 0, 0], ["Sn", "4c", 0, 0.6898, 0.25], ["Se", "4c", 0, 0.0508, 0.25], ["Se", "8f", 0, 0.3671, 0.0232]], "relaxed_in": "r²SCAN+rVV10", "starting_structure": "a calculated one from the Open Quantum Materials Database"}, "values": {"net_doping_per_cm3": [1e+18, 1e+19, 1e+20, 1e+21], "seebeck_coefficient_microvolt_per_K": {"300 K": [430, 233, 84, 20], "600 K": [499, 320, 143, 38], "900 K": [null, 340, 182, 57]}, "seebeck_coefficient_with_scattering_by_density_of_states_microvolt_per_K": {"300 K": [392, 192, 45, 4], "600 K": [457, 271, 104, 0], "900 K": [242, 307, 140, -1]}, "seebeck_coefficient_by_axis_microvolt_per_K": {"a": {"300 K": [null, null, 109, 25], "600 K": [null, null, null, 52], "900 K": [null, null, null, 82]}, "b": {"300 K": [431, 234, 84, 17], "600 K": [505, 318, 137, 31], "900 K": [246, 345, 172, 46]}, "c": {"300 K": [420, null, null, 18], "600 K": [null, null, null, null], "900 K": [null, 321, null, null]}}, "conductivity_over_relaxation_time_1e18_per_ohm_m_s": {"300 K": [0.087, 0.86, null, 38], "600 K": [0.076, 0.73, 6.5, 38], "900 K": [0.23, 0.68, 6.0, 37]}, "conductivity_over_relaxation_time_by_axis_1e18_per_ohm_m_s": {"a": {"300 K": [null, null, 3.7, 40], "600 K": [null, null, null, 40], "900 K": [0.18, null, null, 40]}, "b": {"300 K": [0.14, 1.4, 11, 44], "600 K": [0.12, 1.1, 10, 45], "900 K": [0.3, 1.0, 9.1, 44]}, "c": {"300 K": [0.088, 0.86, null, 30], "600 K": [null, null, null, 29], "900 K": [0.21, 0.58, 4.8, 27]}}, "undoped_seebeck_coefficient_microvolt_per_K": {"300 K": null, "600 K": null, "900 K": null}, "undoped_seebeck_coefficient_with_scattering_by_density_of_states_microvolt_per_K": {"300 K": 325, "600 K": 193, "900 K": 160}, "undoped_seebeck_coefficient_by_axis_microvolt_per_K": {"a": {"300 K": null, "600 K": null, "900 K": null}, "b": {"300 K": 605, "600 K": 239, "900 K": 147}, "c": {"300 K": null, "600 K": null, "900 K": null}}, "undoped_conductivity_over_relaxation_time_1e18_per_ohm_m_s": {"300 K": 1.4e-05, "600 K": 0.016, "900 K": 0.22}, "undoped_conductivity_over_relaxation_time_by_axis_1e18_per_ohm_m_s": {"a": {"300 K": 1.1e-05, "600 K": 0.014, "900 K": 0.19}, "b": {"300 K": 1.6e-05, "600 K": 0.02, "900 K": 0.26}, "c": {"300 K": 1.4e-05, "600 K": 0.016, "900 K": 0.2}}, "undoped_carriers_of_each_sign_per_cm3": {"300 K": 88000000000000.0, "600 K": 1.2e+17, "900 K": 1.8e+18}, "fermi_level_below_the_valence_band_top_eV": {"300 K": [-0.07, 0.0, 0.11, 0.49], "600 K": [-0.19, -0.07, 0.09, 0.48], "900 K": [-0.27, -0.15, 0.05, 0.46]}, "conductivity_mass_in_electron_masses": {"300 K": [0.32, 0.33, null, 0.74], "600 K": [0.38, 0.39, 0.43, 0.74], "900 K": [0.43, 0.43, 0.47, 0.76]}, "seebeck_mass_in_electron_masses": {"300 K": [0.61, 0.59, 0.63, 0.66], "600 K": [0.6, 0.6, 0.61, 0.63], "900 K": [null, 0.59, 0.59, 0.65]}, "highest_power_factor_over_relaxation_time_1e10_W_per_m_K2_s": {"300 K": null, "600 K": 13, "900 K": null}, "doping_at_that_power_factor_per_cm3": {"300 K": null, "600 K": 9e+19, "900 K": null}, "seebeck_coefficient_at_that_power_factor_microvolt_per_K": {"300 K": null, "600 K": 151, "900 K": null}, "gap_of_these_bands_eV": 0.63}, "ground_state": {"method": "r²SCAN+rVV10", "program": "dft", "energy_above_hull_meV_per_atom": 29, "magnetic_order": "none"}, "notes_on_the_results": {"notes": ["The bands are r²SCAN's, corrected by a fit to HSE06's own levels at 36 k-points. Near the edges the fit misses a point that is left out of it by about 5 meV, on average.", "The bands have a gap of 0.63 eV, against a gap of 0.35 eV in r²SCAN with spin–orbit coupling. HSE06 was made self-consistent on a thin k-mesh, which can widen a narrow gap by about 0.05 eV.", "Within 0.3 eV of their top, the valence bands have maxima at a point near k = (0.01, 0.01, 0.31) (2 valleys). Here k is in the reciprocal axes of the conventional cell. Valleys with a barrier of under 15 meV between them count as one. Where two bands cross, the interpolation can make the crossing look like a valley.", "The sums count the calculated bands' states within 1.2 eV of the band edges, with BoltzTraP2's limit on the Fermi function's argument (fd._FD_XMAX) set to 60. For the second set, our script finds the mean squared velocity at each energy in bins of 0.005 meV, on up to eight randomly shifted k-meshes.", "BoltzTraP2 interpolated the bands from 925 k-points that symmetry leaves distinct, and misses further points near the edges by about 1 meV. The crystal's lattice planes lie up to 10.7 Å apart, so each k-point near a band edge was put on a line of 12 across the zone, at right angles to those planes. As a check, the sums were repeated with lines of half as many, and with a Fourier series that is smoother from one line to the next, each time with other random shifts. That changes the given tables of Seebeck coefficients and conductivities by 5% or less, with a coefficient's size taken as at least 86 μV/K and at most 500. Any that it changes by over 5%, or doesn't give, is null, as is an axis's coefficient wherever its conductivity is. So is any mass or power factor that rests on one, or itself changes by over 10%, or whose best doping isn't settled.", "The undoped crystal's own electrons and holes change the coefficient by 10 μV/K or more up to 10¹⁸ per cm³ at 600 K and up to 10¹⁹ at 900 K, and the second set's often at heavier doping and lower temperature too. Those values hang on the gap, and on giving electrons and holes the same relaxation time.", "The remaining notes are on the crystal's structure and ground state.", "In r²SCAN+rVV10, a gap as narrow as this crystal's is often half the real one, or less."]}, "run_times": {"this_property": ["r²SCAN single point, 2 runs (12 atoms): 16 s (48 k-points) and 24 s (144 k-points) on 4 vCPUs (AMD EPYC).", "r²SCAN single point with band energies (12 atoms, 96 k-points, bands at 100 k-points): 13 s on 16 vCPUs (AMD EPYC).", "r²SCAN single point with band energies, 2 runs (12 atoms, 96 k-points): 25 s (bands at 18 k-points) and 29 s (bands at 23 k-points) on 4 vCPUs (AMD EPYC).", "r²SCAN+SOC single point with band energies, 10 runs (12 atoms, 80 k-points): from 19 s (bands at 4 k-points) to 1.7 min (bands at 67 k-points) on 16 vCPUs (Intel Xeon), summing to 8.5 min.", "Gaussian-process model of a hybrid's correction to the bands, 3 runs: 1 to 2 s each on 4 vCPUs (AMD EPYC), summing to 5 s.", "HSE06+SOC single point with band energies, 3 runs (12 atoms, 12 k-points, light settings): from 1.8 min (bands at 9 k-points) to 2.3 min (bands at 12 k-points) on 32 vCPUs (Intel Xeon), summing to 6.0 min.", "r²SCAN+SOC single point with band energies, 8 runs (12 atoms, 80 k-points): from 49 s to 97 s (both of those: bands at 73 k-points) on 16 vCPUs (Intel Xeon), summing to 11 min.", "BoltzTraP2, band interpolation and Boltzmann transport, 3 runs (12 atoms, 8 bands): from 19 s to 40 s (both of those: 925 irreducible k-points) on 4 vCPUs (AMD EPYC), summing to 92 s.", "BoltzTraP2, band interpolation and search for valleys (12 atoms, 8 bands, 345 irreducible k-points): 12 s on 4 vCPUs (AMD EPYC).", "Together these used 8.6 vCPU-hours."]}}